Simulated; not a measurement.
{"molecule": "HfF4(PMe3)", "what": "How tetrafluoro(trimethylphosphine)hafnium ionises, takes up an electron and breaks into ions, in the gas", "formula": "C3H9F4HfP", "ligands": {"PMe3": "trimethylphosphine"}, "about": "Each species is calculated as one molecule in vacuum, in its lowest form found. Molecules are chosen to fill series, and some have never been made.", "series": ["The ions of MF4(PMe3), in the gas", "The ions of Hf(PMe3)X4, in the gas", "The ions of HfF4L (L neutral), in the gas", "Ions by the loss of F from MF4(PMe3), in the gas", "Ions by the loss of X from Hf(PMe3)X4, in the gas", "Ions by the loss of F from HfF4L (L neutral), in the gas", "Ions by the loss of PMe3 from MF4(PMe3), in the gas", "Ions by the loss of PMe3 from Hf(PMe3)X4, in the gas", "Ions by the loss of L from HfF4L (L neutral), in the gas"], "method": {"program": "PySCF 2.15.1, with density fitting. Our own code converges most of its orbitals, by direct minimisation, moves the atoms, and does some of its sums in a faster order.", "structures": "Relaxed in ωB97X-D3(BJ) and def2-TZVP (def2-SVP on C and H past 12 atoms), with core potentials beyond Kr, and with diffuse s and p functions for an anion. Differences of its forces gave the harmonic vibrations. Hirshfeld's charges and spins rest on spherical, spin-restricted Hartree–Fock atoms in their ground configurations, with fractional fillings.", "search": "A neutral's shapes, conformers and spins were searched with the learned potential OrbMol-v2, and then with DFT. Each ion was relaxed in its likely spins, first in def2-SVP, from the neutral's structure, from forms that the potential proposed and, with up to 8 atoms, from stretched and bent ones. It's the lowest form that any start reached, even if its bonds changed. Other isomers weren't searched for, and may lie lower. A second search for HfF3(PMe3)⁻ started with a neutral ligand pulled off. For HfF4(PMe3)⁺ and HfF4(PMe3)⁻, a low form with other bonds that the search had passed over was then tried in ωB97M-V. Whatever its spin, such a further form is given only if, with the shared terms, it's over 0.05 eV below the first in ωB97M-V, and below it in another functional too.", "energies": "Differences of single points on those structures, with all electrons and scalar relativity (X2C), in x2c-TZVPPall with diffuse s, p and d functions (on H, x2c-TZVPall with a diffuse s). Each electronic state is the lowest found in ωB97X-D3(BJ), and the other methods start from it. Open shells are unrestricted, and so is a singlet where that was found to lower it. The main method is ωB97M-V, whose VV10 term is added after convergence, and B2GP-PLYP is a double hybrid. Each species has the spin that is lowest in ωB97M-V, unless all three other functionals put another lower. PBE0, and r²SCAN more so, tend to spread a hole or an extra electron too widely, which makes such ions too stable. An anion counts only if it holds its electron, in ωB97M-V and at its own structure, since the energy of one that doesn't depends on the basis.", "shared_terms": "Every method's value includes the same spin–orbit shift, from two-component X2C with Boettger's screening, in a split-valence basis, with 30% exact and 70% non-collinear Slater exchange, whose spin part is scaled where a transition metal's spin would otherwise change. In tests that scaling itself lowered a state by up to 0.14 eV (2% of an ionisation energy), and which states had it isn't recorded. The shift can also miss much of a degenerate level's lowering, which matters most in small radicals of heavy metals. Adiabatic values and thresholds are for 0 K, with the same unscaled zero-point energies. Vertical ones have none. An affinity is positive where the anion lies below the neutral.", "neutrals_whose_search_was_refined_in_PBE0-D3(BJ)_in_dft": ["HfF4(PMe3)", "HfF4", "PMe3"]}, "checks_against_measurements": ["On 24 measured vertical ionisation energies of transition metals' compounds (d⁰ and d¹⁰ halides and oxides, metallocenes and two carbonyls), ωB97M-V is off by a mean of 0.22 eV (2.3%), which passes the limit of 5% that was set beforehand, as do its trends. It had no case like this one, so this counts as unchecked.", "On 23 measured adiabatic ionisation energies of transition metals' compounds (small oxides, carbonyls, Cp compounds and three monofluorides), ωB97M-V is off by a mean of 0.22 eV (2.9%), which passes the limit of 5% that was set beforehand, as do its trends. It had no case like this one, so this counts as unchecked.", "On 36 measured adiabatic electron affinities of transition metals' compounds (mostly oxides and carbonyls, with only two halides), ωB97M-V is off by a mean of 0.20 eV (9.8%), which passes the limit of 12% that was set beforehand, as do its trends. It had no case like this one, so this counts as unchecked.", "On 14 measured vertical detachment energies (two thirds of them of metal halides' closed-shell anions), ωB97M-V is off by a mean of 0.13 eV (2.7%), but that is too few to judge. It gave no value for 1 more. Its mean signed error is -2.0%, and its largest is 0.22 eV. Its differences between related molecules are 17% off, and 5 of the 5 that are clearly not zero have the right sign. The other methods' mean errors are PBE0-D3(BJ) 11.1% on 14, r²SCAN-D4 15.0% on 14, B2GP-PLYP-D3(BJ) 5.4% on 14, CCSD(T) 1.2% on 14.", "On 16 measured thresholds of dissociative ionisation (of halomethanes, three hydrides and three carbonyls), ωB97M-V is off by a mean of 0.25 eV (2.1%), which passes the limit of 3% that was set beforehand, as do its trends. It had no case like this one, so this counts as unchecked.", "Vertical affinities and the other thresholds have no check of their own."], "check_of_the_search": "120 of these molecules, of up to 25 atoms, were drawn at random and calculated again from other starts, with twice the search. Of 63 main-group ones, 59 kept their ionisation energies and adiabatic affinity within 0.05 eV (about 0.5% of an ionisation energy), and in 1 a value changed by over 0.2 eV or only one search found the ion. Of 57 with a transition metal, 54 kept their ionisation energies and adiabatic affinity within 0.05 eV (about 0.5% of an ionisation energy), and in none a value changed by over 0.2 eV or only one search found the ion.", "check_in_a_second_code": "Psi4 1.11 repeated ωB97M-V's single points for 56 small molecules drawn at random, from its own first guess and with no search for the electronic state. Of 99 adiabatic ionisation energies and affinities, 88 agree within 0.02 eV (about 0.2% of an ionisation energy, or 1% of an affinity), and 9 differ by over 0.1 eV. In 8 of those Psi4's total energies are the higher, as they would be if it stopped in a higher state. The median difference is 0.3 meV. ", "ionisation": {"vertical_ionisation_energy": {"eV": {"ωB97M-V": 9.96, "PBE0-D3(BJ)": 9.73, "r²SCAN-D4": 9.5, "B2GP-PLYP-D3(BJ)": 9.9}, "agreement": "They agree on its sign, and span 0.46 eV (5% of ωB97M-V's).", "of_which_eV": {"spin–orbit": 0.0}}, "adiabatic_ionisation_energy": {"eV": {"ωB97M-V": 8.52, "PBE0-D3(BJ)": 8.35, "r²SCAN-D4": 8.23, "B2GP-PLYP-D3(BJ)": 8.5}, "agreement": "They agree on its sign, and span 0.29 eV (3% of ωB97M-V's).", "of_which_eV": {"zero-point": -0.03, "spin–orbit": -0.01}}, "the_ion's_relaxation_from_the_neutral's_structure_in_ωB97M-V_eV": -1.4, "the_orbital_that_is_emptied_in_ωB97M-V": {"percent_on": {"P 3p": 52, "C 2p": 10, "F 2p": 10, "H 1s": 10, "P 3s": 7, "Hf 5d": 4}, "rms_radius_Å": 1.9, "without_that_electron_it_is_a": "doublet"}}, "attachment": {"adiabatic_electron_affinity": {"eV": {"ωB97M-V": -0.21, "PBE0-D3(BJ)": -0.12, "r²SCAN-D4": -0.06, "B2GP-PLYP-D3(BJ)": -0.19}, "agreement": "They agree on its sign, and span 0.15 eV (71% of ωB97M-V's).", "of_which_eV": {"zero-point": 0.05, "spin–orbit": -0.03}}, "anion's_vertical_detachment_energy": {"eV": {"ωB97M-V": 0.7, "PBE0-D3(BJ)": 0.84, "r²SCAN-D4": 0.86, "B2GP-PLYP-D3(BJ)": 0.72}, "agreement": "They agree on its sign, and span 0.16 eV (23% of ωB97M-V's).", "of_which_eV": {"spin–orbit": 0.0}}, "the_extra_electron's_orbital_in_the_relaxed_anion_in_ωB97M-V": {"percent_on": {"Hf 5d": 42, "Hf 6s": 16, "P 3p": 8, "F 2p": 5, "C 2p": 4, "beyond the free atoms' filled and partly filled shells": 20}, "rms_radius_Å": 2.3, "without_that_electron_it_is_a": "singlet"}, "notes": ["At the neutral's structure, HfF4(PMe3)⁻ isn't bound in these calculations, so no vertical affinity is given.", "In ωB97M-V the anion lies above the neutral and a free electron, so it's at best metastable.", "With its dipole of 6.5 D in ωB97M-V, the neutral probably does hold an electron at its own structure, in a diffuse orbital, by up to a few tenths of an eV."]}, "breaking": {"a_threshold_is": "The least energy that an electron has to bring, for two parts at rest in their lowest forms. An ion can appear later than that, since no barrier or rate of breaking is calculated, and attachment happens only at the molecule's resonances, which aren't calculated either. A negative threshold means that the step gives out energy. To break a bond into neutrals or an ion pair, an electron usually has to excite the molecule first, which can take several eV more than the energy given. Only the breaks that are listed were calculated, and another, such as one within a ligand or the loss of H2 or HX, may need less.", "breaks": [{"parts": [{"species": "HfF3(PMe3)", "name": "trifluoro(trimethylphosphine)hafnium", "spins": {"HfF3(PMe3)": "doublet", "HfF3(PMe3)⁺": "singlet", "HfF3(PMe3)⁻": "singlet"}, "in_ωB97M-V_eV": {"adiabatic ionisation energy": 5.27, "adiabatic electron affinity, to HfF3(PMe3)⁻ (as loosely held pieces)": 0.64}, "notes": ["HfF3(PMe3)⁻ has 1 stretched or broken Hf–P bond (5.46 Å). Without the long bond, its pieces are HfF3 (Hirshfeld charge -0.90) and C3H9P (Hirshfeld charge -0.10)."]}, {"species": "F", "name": "fluorine atom", "spins": {"F": "doublet", "F⁺": "triplet", "F⁻": "singlet"}, "in_ωB97M-V_eV": {"adiabatic ionisation energy": 17.43, "adiabatic electron affinity": 3.34}}], "thresholds": [{"bond dissociation energy at 0 K": "HfF4(PMe3) → HfF3(PMe3) + F", "eV": {"ωB97M-V": 6.99, "PBE0-D3(BJ)": 6.78, "r²SCAN-D4": 6.91, "B2GP-PLYP-D3(BJ)": 6.99}, "agreement": "They agree on its sign, and span 0.21 eV (3% of ωB97M-V's).", "of_which_eV": {"zero-point": -0.07, "spin–orbit": 0.02}}, {"dissociative ionisation": "e⁻ + HfF4(PMe3) → HfF3(PMe3)⁺ + F + 2 e⁻", "eV": {"ωB97M-V": 12.26, "PBE0-D3(BJ)": 12.03, "r²SCAN-D4": 12.21, "B2GP-PLYP-D3(BJ)": 12.23}, "agreement": "They agree on its sign, and span 0.23 eV (2% of ωB97M-V's).", "of_which_eV": {"zero-point": -0.04, "spin–orbit": 0.0}, "dissociation_energy_of_HfF4(PMe3)⁺_into_these_in_ωB97M-V_eV": 3.75}, {"dissociative ionisation": "e⁻ + HfF4(PMe3) → HfF3(PMe3) + F⁺ + 2 e⁻", "eV": {"ωB97M-V": 24.42, "PBE0-D3(BJ)": 24.21, "r²SCAN-D4": 24.44, "B2GP-PLYP-D3(BJ)": 24.36}, "agreement": "They agree on its sign, and span 0.23 eV (1% of ωB97M-V's).", "of_which_eV": {"zero-point": -0.07, "spin–orbit": 0.02}, "dissociation_energy_of_HfF4(PMe3)⁺_into_these_in_ωB97M-V_eV": 15.9}, {"dissociative attachment": "e⁻ + HfF4(PMe3) → HfF3(PMe3)⁻ (as loosely held pieces) + F", "eV": {"ωB97M-V": 6.35, "PBE0-D3(BJ)": 6.34, "r²SCAN-D4": 6.55, "B2GP-PLYP-D3(BJ)": 6.48}, "agreement": "They agree on its sign, and span 0.21 eV (3% of ωB97M-V's).", "of_which_eV": {"zero-point": -0.11, "spin–orbit": 0.04}, "dissociation_energy_of_HfF4(PMe3)⁻_into_these_in_ωB97M-V_eV": 6.14}, {"dissociative attachment": "e⁻ + HfF4(PMe3) → HfF3(PMe3) + F⁻", "eV": {"ωB97M-V": 3.66, "PBE0-D3(BJ)": 3.56, "r²SCAN-D4": 3.63, "B2GP-PLYP-D3(BJ)": 3.64}, "agreement": "They agree on its sign, and span 0.10 eV (3% of ωB97M-V's).", "of_which_eV": {"zero-point": -0.07, "spin–orbit": 0.03}, "dissociation_energy_of_HfF4(PMe3)⁻_into_these_in_ωB97M-V_eV": 3.44}, {"ion pair": "e⁻ + HfF4(PMe3) → HfF3(PMe3)⁺ + F⁻ + e⁻", "eV": {"ωB97M-V": 8.93, "PBE0-D3(BJ)": 8.81, "r²SCAN-D4": 8.93, "B2GP-PLYP-D3(BJ)": 8.87}, "agreement": "They agree on its sign, and span 0.12 eV (1% of ωB97M-V's).", "of_which_eV": {"zero-point": -0.04, "spin–orbit": 0.0}}]}, {"parts": [{"species": "HfF4", "name": "hafnium tetrafluoride", "spins": {"HfF4": "singlet", "HfF4⁺": "doublet", "HfF4⁻": "doublet"}, "in_ωB97M-V_eV": {"adiabatic ionisation energy": 14.04, "adiabatic electron affinity": 0.38}}, {"species": "PMe3", "name": "trimethylphosphine", "spins": {"PMe3": "singlet", "PMe3⁺": "doublet"}, "in_ωB97M-V_eV": {"adiabatic ionisation energy": 7.79}, "notes": ["No form of PMe3⁻ was found that holds its electron and lies less than 1 eV above PMe3, in ωB97X-D3(BJ) and without zero-point energy."]}], "thresholds": [{"bond dissociation energy at 0 K": "HfF4(PMe3) → HfF4 + PMe3", "eV": {"ωB97M-V": 0.9, "PBE0-D3(BJ)": 0.94, "r²SCAN-D4": 0.93, "B2GP-PLYP-D3(BJ)": 1.03}, "agreement": "They agree on its sign, and span 0.13 eV (14% of ωB97M-V's).", "of_which_eV": {"zero-point": -0.04, "spin–orbit": -0.02}}, {"dissociative ionisation": "e⁻ + HfF4(PMe3) → HfF4⁺ + PMe3 + 2 e⁻", "eV": {"ωB97M-V": 14.93, "PBE0-D3(BJ)": 14.81, "r²SCAN-D4": 14.65, "B2GP-PLYP-D3(BJ)": 15.28}, "agreement": "They agree on its sign, and span 0.63 eV (4% of ωB97M-V's).", "of_which_eV": {"zero-point": -0.06, "spin–orbit": 0.01}, "dissociation_energy_of_HfF4(PMe3)⁺_into_these_in_ωB97M-V_eV": 6.42}, {"dissociative ionisation": "e⁻ + HfF4(PMe3) → HfF4 + PMe3⁺ + 2 e⁻", "eV": {"ωB97M-V": 8.69, "PBE0-D3(BJ)": 8.52, "r²SCAN-D4": 8.44, "B2GP-PLYP-D3(BJ)": 8.71}, "agreement": "They agree on its sign, and span 0.27 eV (3% of ωB97M-V's).", "of_which_eV": {"zero-point": -0.06, "spin–orbit": -0.02}, "dissociation_energy_of_HfF4(PMe3)⁺_into_these_in_ωB97M-V_eV": 0.17}, {"dissociative attachment": "e⁻ + HfF4(PMe3) → HfF4⁻ + PMe3", "eV": {"ωB97M-V": 0.52, "PBE0-D3(BJ)": 0.54, "r²SCAN-D4": 0.5, "B2GP-PLYP-D3(BJ)": 0.62}, "agreement": "They agree on its sign, and span 0.12 eV (23% of ωB97M-V's).", "of_which_eV": {"zero-point": -0.09, "spin–orbit": 0.03}, "dissociation_energy_of_HfF4(PMe3)⁻_into_these_in_ωB97M-V_eV": 0.3}, {"ion pair": "e⁻ + HfF4(PMe3) → HfF4⁻ + PMe3⁺ + e⁻", "eV": {"ωB97M-V": 8.31, "PBE0-D3(BJ)": 8.11, "r²SCAN-D4": 8.01, "B2GP-PLYP-D3(BJ)": 8.3}, "agreement": "They agree on its sign, and span 0.30 eV (4% of ωB97M-V's).", "of_which_eV": {"zero-point": -0.1, "spin–orbit": 0.03}}]}], "notes": ["In ωB97M-V the lowest dissociative ionisation here is e⁻ + HfF4(PMe3) → HfF4 + PMe3⁺ + 2 e⁻, at 8.69 eV. It's the lowest in the other methods too.", "In ωB97M-V the lowest dissociative attachment here is e⁻ + HfF4(PMe3) → HfF4⁻ + PMe3, at 0.52 eV. It's the lowest in the other methods too."]}, "structures": [{"species": "HfF4(PMe3)", "spin": "singlet", "in_ωB97X-D3(BJ)": {"parts": [{"part": "Hf", "count": 1, "Hirshfeld_charge_e": 0.83}, {"part": "F", "count": 4, "distances_Å": {"Hf–F": 1.93}, "Hirshfeld_charge_e": -0.29}, {"part": "PMe3", "count": 1, "distances_Å": {"Hf–P": 2.778}, "Hirshfeld_charge_e": 0.34}], "angles_degrees": {"F–Hf–F": [99, 100, 117, 118], "F–Hf–P": [80, 81, 179]}, "zero_point_energy_eV": 3.346, "atoms_Å": "Hf 0.000 0.000 0.000; F 1.923 -0.095 0.139; F -0.956 -1.676 -0.072; F -0.435 0.544 1.799; F -0.746 1.496 -0.969; C 1.457 -2.355 -2.759; P 0.598 -0.761 -2.604; C 1.664 0.413 -3.491; C -0.864 -0.933 -3.669; H 2.404 -2.308 -2.202; H 1.663 -2.605 -3.810; H 0.833 -3.143 -2.311; H 1.864 0.082 -4.521; H 1.173 1.397 -3.511; H 2.616 0.514 -2.948; H -0.588 -1.222 -4.694; H -1.532 -1.694 -3.241; H -1.403 0.025 -3.692"}}, {"species": "HfF4(PMe3)⁺", "spin": "doublet", "⟨S²⟩_in_ωB97M-V": 0.75, "starts_relaxed": {"by the learned potential": 22, "by DFT": 3}, "in_ωB97X-D3(BJ)": {"parts": [{"part": "Hf", "count": 1, "Hirshfeld_charge_e": 1.03, "Hirshfeld_spin": 0.05}, {"part": "F", "count": 3, "distances_Å": {"Hf–F": 1.912}, "Hirshfeld_charge_e": -0.25, "Hirshfeld_spin": 0.02}, {"part": "F", "count": 1, "distances_Å": {"Hf–F": 1.89}, "Hirshfeld_charge_e": -0.24, "Hirshfeld_spin": 0.0}, {"part": "PMe3", "count": 1, "distances_Å": {"Hf–P": 3.282}, "Hirshfeld_charge_e": 0.96, "Hirshfeld_spin": 0.88}], "angles_degrees": {"F–Hf–F": [105, 114], "F–Hf–P": [66, 180]}, "zero_point_energy_eV": 3.314, "atoms_Å": "Hf 0.000 0.000 0.000; F 1.870 -0.256 -0.305; F -0.813 -1.620 -0.612; F -0.435 0.456 1.782; F -0.521 1.316 -1.287; C 1.608 -2.336 -2.989; P 0.746 -0.778 -3.100; C 1.767 0.561 -3.690; C -0.829 -0.892 -3.932; H 2.513 -2.206 -2.378; H 1.889 -2.669 -4.003; H 0.949 -3.084 -2.525; H 2.054 0.364 -4.737; H 1.200 1.502 -3.633; H 2.671 0.632 -3.068; H -0.662 -1.160 -4.990; H -1.440 -1.666 -3.447; H -1.342 0.079 -3.875"}}, {"species": "HfF4(PMe3)⁻", "spin": "doublet", "⟨S²⟩_in_ωB97M-V": 0.75, "starts_relaxed": {"by the learned potential": 22, "by DFT": 3}, "in_ωB97X-D3(BJ)": {"parts": [{"part": "Hf", "count": 1, "Hirshfeld_charge_e": 0.41, "Hirshfeld_spin": 0.63}, {"part": "F", "count": 1, "distances_Å": {"Hf–F": 1.974}, "Hirshfeld_charge_e": -0.35, "Hirshfeld_spin": 0.01}, {"part": "F", "count": 3, "distances_Å": {"Hf–F": 1.999}, "Hirshfeld_charge_e": -0.35, "Hirshfeld_spin": 0.04}, {"part": "PMe3", "count": 1, "distances_Å": {"Hf–P": 2.696}, "Hirshfeld_charge_e": 0.0, "Hirshfeld_spin": 0.29}], "angles_degrees": {"F–Hf–F": [92, 96, 114, 165], "F–Hf–P": [83, 85, 161]}, "zero_point_energy_eV": 3.294, "atoms_Å": "Hf 0.000 0.000 0.000; F -1.172 0.147 -1.581; F -0.945 0.208 1.750; F -0.070 -1.992 0.119; F 0.567 1.916 -0.001; C 3.081 -1.901 1.303; P 2.218 -0.305 1.502; C 2.089 -0.214 3.340; C 3.525 0.932 1.194; H 2.369 -2.708 1.533; H 3.963 -1.977 1.960; H 3.381 -2.011 0.252; H 3.059 -0.345 3.850; H 1.657 0.761 3.609; H 1.385 -0.989 3.676; H 3.093 1.932 1.346; H 3.837 0.860 0.143; H 4.393 0.788 1.859"}}], "run_times": ["ωB97X-D3(BJ) relaxations of a neutral species, with its vibrations, and its single points in four functionals and with spin–orbit coupling, and its ions at that structure, its Hartree–Fock orbitals and its dipole in small fields, in PySCF (18 atoms): 736 s on 16 vCPUs (AMD EPYC).", "search over the ions' shapes, conformers and spins, with the learned potential OrbMol-v2, 4 runs (5 to 18 atoms): 17 to 91 s each on 4 vCPUs (AMD EPYC).", "ωB97X-D3(BJ) relaxations of a cation, with its vibrations, and its single points in four functionals and with spin–orbit coupling, in PySCF (18 atoms): 1,241 s on 16 vCPUs (AMD EPYC).", "ωB97X-D3(BJ) relaxations of an anion, with its vibrations, and its single points in four functionals and with spin–orbit coupling, in PySCF, 2 runs (17 to 18 atoms): 1,155 to 1,636 s each on 16 vCPUs (AMD EPYC).", "ωB97X-D3(BJ) relaxations of a cation, with its vibrations, and its single points in four functionals and with spin–orbit coupling, in PySCF, 2 runs (17 to 18 atoms): 783 to 962 s each on 8 vCPUs (AMD EPYC, Intel Xeon).", "ωB97X-D3(BJ) relaxations of an anion, with its vibrations, and its single points in four functionals and with spin–orbit coupling, in PySCF, 2 runs (17 to 18 atoms): 999 to 1,869 s each on 8 vCPUs (AMD EPYC, Intel Xeon).", "search over shapes, conformers and spins, with the learned potential OrbMol-v2 (17 atoms): 59 s on 4 vCPUs (AMD EPYC).", "ωB97X-D3(BJ) relaxations of a neutral species, with its vibrations, and its single points in four functionals and with spin–orbit coupling, and its ions at that structure, its Hartree–Fock orbitals and its dipole in small fields, in PySCF (17 atoms): 1,561 s on 8 vCPUs (AMD EPYC).", "ωB97X-D3(BJ) relaxations of a neutral species, with its vibrations, and its single points in four functionals and with spin–orbit coupling, and its ions at that structure, its Hartree–Fock orbitals and its dipole in small fields, in PySCF, 3 runs (1 to 13 atoms): 14 to 573 s each on 4 vCPUs (AMD EPYC).", "ωB97X-D3(BJ) relaxations of a cation, with its vibrations, and its single points in four functionals and with spin–orbit coupling, in PySCF, 3 runs (1 to 13 atoms): 10 to 1,082 s each on 4 vCPUs (AMD EPYC).", "ωB97X-D3(BJ) relaxations of an anion, with its vibrations, and its single points in four functionals and with spin–orbit coupling, in PySCF, 2 runs (1 to 5 atoms): 13 to 763 s each on 4 vCPUs (AMD EPYC).", "ωB97X-D3(BJ) relaxations of an anion, in PySCF (13 atoms): 48 s on 4 vCPUs (AMD EPYC)."]}